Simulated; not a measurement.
{"formula": "CrSnF5", "space_group": "Immm", "property": "orbital make-up of the electronic states", "method": {"name": "r²SCAN+U (U = 1 eV on Cr), with Löwdin's projections of the states", "program": "our DFT code", "known_error": "In our tests on eleven compounds of Cr to Ni, VASP's U, which acts on other orbitals than our DFT code's, gave the d states 1 to 9 points more of the valence edge, in one made the lowest empty state another band's, and moved the d states' centre up by up to 0.4 eV and the anion's p down by up to 0.6 in the five where those were compared, while another choice of orbitals often changes a share by 10 to 60% of itself."}, "notes": ["Our DFT code projects the states on free atoms' orbitals, made orthogonal by Löwdin's method, and our own script averages over energy, so counts and shares are approximate.", "A shell's centre is the mean energy of the middle 80% of its filled states, over all its element's atoms, and its marks are the means around their 10% and 90% points. Its count includes its share of the bonds, so a formally empty shell has one too.", "What a shell has below the lowest energy that is counted, as in the 2s bands of N, O and F, is left out, so its count can be short.", "Energies are from the valence-band top, and states are counted down to −12 eV, or −17 for Sn 5s. A shell may have gaps between its marks, so its centre is a mean and needn't be a level. Weight in a distant band can pull a mark far out, and the centre too.", "The U lowers the filled states of the shell that it acts on and raises the empty ones, so these figures depend on its size.", "The shares of the highest filled and the lowest empty state are means over any states that are degenerate with them. Those within 0.3 eV can differ, since a flatter band nearby can outweigh that state.", "The rest of the states lies in shells that aren't named, such as most elements' outer s, or in no orbital, as between the atoms. Most metals' empty p shells aren't projected on, so their neighbours' counts and shares take in part of that weight.", "These states are calculated without spin–orbit coupling, which would split Sn 5p.", "The remaining notes are on the crystal's structure and ground state.", "In our tests on five chlorides and bromides, the gap in r²SCAN with a U was up to 1.5 eV too narrow. We have tested no fluoride, whose gap may be several eV too narrow.", "r²SCAN+U can choose the wrong magnetic order, or give one to a crystal that really has none."], "structure": {"cell": {"a": 3.887, "b": 6.832, "c": 8.357}, "sites": [["Cr", "2a", 0, 0, 0], ["Sn", "2c", 0.5, 0.5, 0], ["F", "2b", 0, 0.5, 0.5], ["F", "4g", 0, 0.2818, 0], ["F", "4i", 0, 0, 0.2263]], "relaxed_in": "r²SCAN+U (U = 1 eV on Cr)", "starting_structure": "a calculated one from the Alexandria database"}, "values": {"filled_shells": {"Cr 3d": {"electrons_per_atom": 3.9, "centre_eV": -2.76, "lower_mark_eV": -6.0, "upper_mark_eV": -0.8}, "Sn 5s": {"electrons_per_atom": 1.9, "centre_eV": -3.38, "lower_mark_eV": -7.4, "upper_mark_eV": -0.3}, "Sn 5p": {"electrons_per_atom": 0.6, "centre_eV": -5.21, "lower_mark_eV": -6.2, "upper_mark_eV": -2.8}, "F 2p": {"electrons_per_atom": 5.6, "centre_eV": -4.45, "lower_mark_eV": -6.3, "upper_mark_eV": -2.7}}, "shares_within_0.3_eV_of_the_valence_band_top_percent": {"Sn 5s": 49, "F 2p": 39, "Cr 3d": 9, "Sn 5p": 1, "the rest": 2}, "shares_within_0.3_eV_of_the_conduction_band_bottom_percent": {"Cr 3d": 79, "F 2p": 9, "Sn 5p": 1, "the rest": 10}, "shares_of_the_highest_filled_state_percent": {"Sn 5s": 50, "F 2p": 41, "Cr 3d": 8, "the rest": 2}, "shares_of_the_lowest_empty_state_percent": {"Cr 3d": 80, "F 2p": 7, "Sn 5p": 2, "the rest": 10}}, "ground_state": {"method": "r²SCAN+U", "program": "our DFT code", "energy_above_hull_meV_per_atom": 75, "magnetic_order": "antiferromagnetic"}, "run_times": {"this_property": ["Our DFT code, r²SCAN+U single point with density of states (14 atoms, 100 k-points, 968-point k-mesh for the density of states, spin-polarised): 36 s on 16 vCPUs (AMD EPYC)."]}}